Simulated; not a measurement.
{"formula": "CaUS3", "space_group": "Pnma", "property": "magnetic ordering temperature, exchange couplings and magnons", "method": {"name": "r²SCAN fit to collinear orders' energies, with a classical Monte Carlo", "program": "The DFT code and UppASD 6.0.2", "known_error": "Our tests had too few crystals with such spins to give its error."}, "notes": ["These values belong to the calculated collinear order, which may well not be the real one, and another order would have others.", "The couplings are from the energies of collinear orders, with the relaxed crystal held. 13 runs were made, in cells of up to 40 atoms. The k-meshes have 24 to 40 points.", "The Curie–Weiss temperature is much rougher than an ordering temperature, and can have the wrong sign where couplings compete.", "With the same couplings, quantum spins S would have mean-field and Curie–Weiss temperatures (S + 1)/S times as large as these classical ones.", "The remaining notes are on the crystal's structure and ground state.", "A partly filled 5f shell has several states in r²SCAN, and a calculation can end in one that is up to 0.1 eV per atom above the lowest, with another gap and another ranking of the magnetic orders.", "The ground state's moments on uranium are the spins alone, without the orbital moments that spin–orbit coupling brings. The real moments on uranium, and their order, may be quite different, or they may vanish.", "r²SCAN puts the filled 5f levels of uranium too high and the empty ones too low, so the real gap may be much wider than r²SCAN's.", "The ground state's two gaps alone don't show whether spin–orbit coupling has inverted the bands.", "r²SCAN can choose the wrong magnetic order, or give one to a crystal that really has none."], "caution": "Some of these results are doubtful; see the notes after them.", "structure": {"cell": {"a": 7.486, "b": 4.022, "c": 15.254}, "sites": [["Ca", "4c", 0.1029, 0.25, 0.2172], ["U", "4c", 0.2583, 0.25, 0.9598], ["S", "4c", 0.0161, 0.25, 0.4064], ["S", "4c", 0.1749, 0.25, 0.7855], ["S", "4c", 0.3728, 0.25, 0.5633]], "relaxed_in": "r²SCAN", "starting_structure": "a calculated one from the Alexandria database"}, "values": {"curie_temperature_K": null}, "ground_state": {"method": "r²SCAN", "program": "dft", "energy_above_hull_meV_per_atom": 30, "magnetic_order": "ferrimagnetic"}, "notes_on_the_results": {"notes": ["Those differ slightly, which adds to the error of any difference between the runs, and can by itself fail a check.", "The fit is too poor for any of the figures below to be given as a value. Such a misfit comes from couplings of more than two spins, from orbitals that are filled differently in different orders, or from longer couplings than could be fitted.", "They are fitted to E = −Σ J e·e over pairs of unit vectors, so a positive J favours parallel spins. There are 6 couplings, out to 7.9 Å, which take in those of longer bonds. Of the couplings, 2 are too small to tell from none, and taken as none. The fit has no separate term for 2 bonds within that reach, the shortest at 7.14 Å, so their couplings are either missing or taken in by others. The model lacks a coupling between spins two steps apart along a row of neighbours, at 8.0 Å, which no order in a merely doubled cell can show. The fit misses the energies by 8.6 meV per spin, where those energies span 68 meV per spin. The spins are U 2.0 μB, by the orders' net moments. Spin–orbit coupling is left out, and the functional describes the f moments of U badly, so what follows may be far from the truth.", "The chief couplings in meV, each with the first atom's number of such neighbours and how their spins lie: U–U +9.9 (2 at 4.02 Å, parallel), +9.1 (2 at 4.32 Å, half opposed), −10.7 (2 at 4.53 Å, half opposed), −14.1 (2 at 7.49 Å, parallel).", "All of one atom's couplings add up to: U −8.51 meV. In such a sum each counts as positive where it favours this order. In the model, parallel spins lie 1.6 meV per spin above this order, with the structure held.", "Cooled in UppASD, the model ends in a spiral or canted state, 48 meV per spin below this order. In that state the U–U pairs at 4.53 Å that are parallel in this order have a mean cosine of −1.00, and the U–U pairs at 7.49 Å that are parallel in this order have a mean cosine of −1.00.", "In a classical Monte Carlo (UppASD) the cooled state orders at 185 K, against 339 K in mean field. That state isn't the collinear order that was calculated. In one direction its order has next to no stiffness, since its layers or chains are hardly coupled or since couplings cancel, and a lone layer or chain of such spins never quite orders. So the Monte Carlo's figure is only an estimate: the temperature at which the order spreads across the finite sample that was simulated, or across one of its layers. Whether and where the real crystal orders would depend on its anisotropy and on quantum fluctuations, which are left out. The Curie–Weiss temperature is −45 K for these classical spins. In a ferrimagnet the Curie–Weiss temperature describes only the susceptibility far above the transition, and says little about the transition itself."]}, "run_times": {"this_property": ["r²SCAN single point, 10 runs (spin-polarised): from 33 s (40 atoms, 24 k-points) to 81 s (20 atoms, 40 k-points) on 16 vCPUs (Intel Xeon), summing to 9.3 min.", "r²SCAN single point, 3 runs (40 atoms, 24 k-points, spin-polarised): 26 min each on 16 vCPUs (Intel Xeon), summing to 78 min.", "UppASD, classical Heisenberg Monte Carlo temperature scan with the model's ground state (4 spins and 16 couplings per cell, supercells of some thousands of spins): 59 s on 16 vCPUs (Intel Xeon).", "Together these used 23 vCPU-hours."]}}